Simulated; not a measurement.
{"formula": "LaAl2", "space_group": "Fd-3m", "property": "the elastic constants, and the bulk, shear and Young's moduli, in a hybrid", "method": {"name": "small strains in a hybrid, starting from the crystal as relaxed in B3LYP", "program": "dft", "run_in": "B3LYP", "as_run": ["The DFT code strained the relaxed crystal in B3LYP. Its stresses are corrected for a coarse k-mesh by runs of r²SCAN. r²SCAN has next to no gap there, so that correction is rough. With unscreened exchange a metal's shear constants may be further off."], "in_general": "The crystal is strained slightly along each independent direction, in the hybrid that relaxed it and its own magnetic order. Each cell's atoms are relaxed on a coarse k-mesh, and r²SCAN's change of stress on a fine one corrects for that, except in a magnetic or correlated insulator, or where a strain nearly closes r²SCAN's gap. The moduli are Hill's means at 0 K. The DFT code relaxes the crystal and each strained cell's atoms, and gives the stresses. Our own scripts combine them and fit the constants.", "caveats": ["Those differ slightly, which adds to the error of any difference between the runs, and can by itself fail a check."]}, "caution": "Some of these results are doubtful; see the notes after them.", "structure": {"origin_choice": 2, "cell": {"a": 8.234}, "sites": [["La", "8a", 0.125, 0.125, 0.125], ["Al", "16d", 0.5, 0.5, 0.5]], "relaxed_in": "B3LYP", "starting_structure": "a calculated one from the Materials Project"}, "values": {"bulk_modulus_in_GPa": 64, "shear_modulus_in_GPa": 40, "Young's_modulus_in_GPa": 99}, "notes_on_the_results": {"notes": ["The DFT code strained the relaxed crystal in B3LYP. Its stresses are corrected for a coarse k-mesh by runs of r²SCAN. r²SCAN has next to no gap there, so that correction is rough. With unscreened exchange a metal's shear constants may be further off.", "Elastic constants in GPa (atoms relaxed under strains of about 2%): C₁₁ = 133, C₁₂ = 28.8, C₄₄ = 33.2.", "A polycrystal, by Hill's mean: bulk modulus 63.6 GPa, shear modulus 39.8 GPa, Young's modulus 98.8 GPa, Poisson's ratio 0.24.", "With 216 k-points on the coarse mesh in place of 125, the bulk and shear moduli are 64.5 and 39.9 GPa, and single strains' stiffnesses move by up to 5%.", "Held at the hybrid's lattice and not its own, and with its atoms relaxed, r²SCAN gives a bulk modulus of 60.7 GPa and a shear modulus of 44.8 GPa."], "on_the_method": {"caveats": ["With 216 k-points on the coarse mesh in place of 125, the bulk and shear moduli are 64.5 and 39.9 GPa, and single strains' stiffnesses move by up to 5%."]}}, "run_times": {"this_calculation": ["r²SCAN relaxation in a fixed cell for the elastic constants, 3 runs (6 atoms, 12×12×12 k-mesh): from 4 s (1 step) to 21 s (3 steps) on 16 vCPUs (AMD EPYC), summing to 37 s.", "B3LYP relaxation in a fixed cell for the elastic constants, 2 runs (6 atoms, 5×5×5 k-mesh, 4 steps): 48 to 84 s each on 16 vCPUs.", "r²SCAN single point for the elastic constants, 4 runs (6 atoms): from 4 s (5×5×5 k-mesh) to 5 s (6×6×6 k-mesh) on 4 vCPUs (Intel Xeon), summing to 18 s.", "r²SCAN single point for the elastic constants, 2 runs (6 atoms, 12×12×12 k-mesh): 5 to 7 s each on 16 vCPUs (AMD EPYC).", "B3LYP single point for the elastic constants, 2 runs (6 atoms, 6×6×6 k-mesh): 54 to 61 s each on 16 vCPUs.", "Together these used 80 vCPU-minutes."]}}